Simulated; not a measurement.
{"formula": "C10H10S8", "space_group": "P-1", "property": "effective masses", "method": {"name": "r²SCAN+rVV10 without spin–orbit coupling or phonons, as the bare bands' conductivity masses, averaged over each edge's carriers at 300 K", "program": "The DFT code and BoltzTraP2 26.3.1"}, "notes": ["A carrier's mass is the harmonic mean over directions.", "The distance to the next band is the least at one k-point, among the states within 0.1 eV of the edge.", "A density-of-states mass gives the effective density of states at 300 K, and can lie under the conductivity mass where a band isn't parabolic.", "Values are capped at 50 mₑ. A heavier mass is only rough, and the interpolation's noise can make it far too light.", "Coordinates of k are in the reciprocal axes of the conventional cell."], "caution": "The crystal's structure or ground state is in some doubt; see the notes after the results.", "structure": {"cell": {"a": 7.623, "b": 8.104, "c": 12.983, "alpha": 106.35, "beta": 98.98, "gamma": 98.73}, "sites": [["C", "2i", 0.0489, 0.3157, 0.3114], ["C", "2i", 0.0582, 0.0687, 0.9016], ["C", "2i", 0.0971, 0.7609, 0.6592], ["C", "2i", 0.1124, 0.296, 0.5381], ["C", "2i", 0.2285, 0.6696, 0.8233], ["C", "2i", 0.2816, 0.2811, 0.4923], ["C", "2i", 0.3319, 0.6843, 0.9216], ["C", "2i", 0.3438, 0.8366, 0.3177], ["C", "2i", 0.4026, 0.2386, 0.9104], ["C", "2i", 0.448, 0.6991, 0.1227], ["H", "2i", 0.0782, 0.9814, 0.1495], ["H", "2i", 0.0503, 0.1601, 0.9796], ["H", "2i", 0.0861, 0.4285, 0.5561], ["H", "2i", 0.1167, 0.9589, 0.913], ["H", "2i", 0.1277, 0.2601, 0.6135], ["H", "2i", 0.2026, 0.8118, 0.2751], ["H", "2i", 0.3088, 0.1494, 0.4801], ["H", "2i", 0.3461, 0.8269, 0.4], ["H", "2i", 0.3973, 0.377, 0.5495], ["H", "2i", 0.4161, 0.9657, 0.3215], ["S", "2i", 0.0046, 0.425, 0.2132], ["S", "2i", 0.0875, 0.856, 0.5545], ["S", "2i", 0.1868, 0.1811, 0.8271], ["S", "2i", 0.2445, 0.6174, 0.0234], ["S", "2i", 0.2774, 0.3304, 0.3625], ["S", "2i", 0.3114, 0.7385, 0.7203], ["S", "2i", 0.4321, 0.2378, 0.0467], ["S", "2i", 0.4559, 0.6673, 0.25]], "relaxed_in": "r²SCAN+rVV10", "starting_structure": "a measured one from the Crystallography Open Database"}, "values": {"electron_mass_mₑ": 8.9, "electron_masses_by_direction_mₑ": {"at 18° from [110]": 4.9, "at 12° from [1−10]": 10, "at 8° from the normal to the ab plane": 29}, "electron_density_of_states_mass_mₑ": 6.5, "effective_density_of_conduction_states_at_300_K_per_cm3": 4.1e+20, "conduction_bottom_at": "zone-boundary point k = (0, 0, 0.5)", "distance_to_the_next_conduction_band_eV": 0.0, "hole_mass_mₑ": 7.1, "hole_masses_by_direction_mₑ": {"at 13° from [1−11]": 3.6, "at 11° from [1−1−1]": 8.1, "at 11° from [110]": "over 50"}, "hole_density_of_states_mass_mₑ": 7.7, "effective_density_of_valence_states_at_300_K_per_cm3": 5.3e+20, "valence_top_at": "near k = (−0.24, 0.24, 0.43)", "distance_to_the_next_valence_band_eV": 0.1}, "ground_state": {"method": "r²SCAN+rVV10", "program": "dft", "energy_above_hull_meV_per_atom": 207, "magnetic_order": "none"}, "notes_on_the_results": {"notes": ["Holes, whose edge lies at a point near k = (−0.24, 0.24, 0.43): 3.56 mₑ at 13° from [1−11], 8.13 at 11° from [1−1−1] and 54 at 11° from [110], with a harmonic mean of 7.10. Their density-of-states mass, with all bands and valleys, is 7.68 mₑ. At the edge's own wavevector, the next band lies 0.35 eV lower. Among the states within 0.1 eV of the edge, that vertical distance falls to about 0.10 eV.", "The remaining notes are on the crystal's structure and ground state.", "Its volume ends 6% smaller than in the measured structure from which it began. The calculation leaves out thermal and zero-point expansion.", "In our tests on crystals of molecules, so narrow a gap in r²SCAN+rVV10 was typically 25 to 40% narrower than HSE06's, which may itself be too narrow."], "on_the_method": {"known_error": "We have no test on crystals of molecules or on bands as narrow as its electrons' and holes', whose masses depend strongly on the functional, and whose real carriers often hop as small polarons."}}, "run_times": {"this_property": ["r²SCAN+rVV10 single point with band energies, 5 runs (56 atoms, 18 k-points): from 22 s (bands at 75 k-points) to 98 s (bands at 320 k-points) on 16 vCPUs (Intel Xeon), summing to 5.2 min.", "BoltzTraP2, band interpolation and Boltzmann transport (56 atoms, 6 bands, 364 irreducible k-points): 4 s on 4 vCPUs (Intel Xeon).", "Together these used 83 vCPU-minutes."]}}